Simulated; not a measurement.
{"formula": "Ti5NbRh2", "space_group": "I4/mmm", "property": "magnetic ground state among collinear orders", "method": {"name": "r²SCAN", "program": "dft", "known_error": "On metals with no moment on V to Ni or in an f shell in our tests, it told rightly whether a magnet has a net moment or is an antiferromagnet in 4 of 7, gave moments to 7 of 18 that have no magnetic order, and made weak magnets' moments several times too large. Its competing phases and elements may have used any of our builds. Put on one zero, their energies agreed within 0.13 meV per atom in nine of ten, but about one magnetic run in fifty ended in another state."}, "notes": ["The moments are spins alone, and a site's is that within a sphere whose radius is about 0.4 of its atom's shortest bond.", "A label such as Ti1 counts that element's sites, in the structure's order.", "r²SCAN can give a metal moments that are too large, or that the real one lacks, and can choose the wrong order."], "caution": "Some of these results are doubtful; see the notes after them.", "values": {"magnetic_order": "antiferromagnetic", "kind_of_order_is_decided_in_this_method": true, "net_moment_μB_per_formula_unit": 0.0, "site_moments_μB": {"Ti1": [1.07, -1.07], "Ti2": [0.27, -0.27, 0.0], "Nb": [0.14, -0.14]}, "list_of_orders": [{"order": "the ground state's order (spins opposed in half of the Ti1–Ti1 pairs at 5.47 Å, none at 6.23 Å and all at 6.35 Å)", "energy_meV_per_magnetic_atom": -5.6}, {"order": "parallel spins", "energy_meV_per_magnetic_atom": 0}, {"order": "spins opposed in half of the Ti1–Ti1 pairs at 5.47 Å, none at 6.23 Å and half at 6.35 Å", "energy_meV_per_magnetic_atom": 6.7}, {"order": "spins opposed in half of the Ti1–Ti1 pairs at 5.47 Å, all at 6.23 Å and half at 6.35 Å", "energy_meV_per_magnetic_atom": 24}, {"order": "spins opposed in all of the Ti1–Ti1 pairs at 5.47 Å, none at 6.23 Å and none at 6.35 Å", "energy_meV_per_magnetic_atom": 48}]}, "structure": {"cell": {"a": 6.365, "c": 6.21}, "sites": [["Ti", "2a", 0, 0, 0], ["Ti", "8f", 0.25, 0.25, 0.25], ["Nb", "2b", 0, 0, 0.5], ["Rh", "4c", 0, 0.5, 0]], "relaxed_in": "r²SCAN", "starting_structure": "a calculated one from the Alexandria database"}, "ground_state": {"method": "r²SCAN", "program": "dft", "energy_above_hull_meV_per_atom": 68}, "notes_on_the_results": {"notes": ["By their coarse meshes of k-points, the list's energies can be several meV off.", "The crystal's relaxation began in space group I4mm with 8 atoms in the primitive cell, and ended within 0.03 Å of the higher symmetry of space group I4/mmm.", "Spins are opposed in half of the Ti1–Ti1 pairs at 5.47 Å and in none at 6.21 Å. The spins form alternating (110) layers, 4.5 Å apart.", "This is the lowest state found from eight collinear starts. The list's distances and energies, per magnetic atom, are from rougher runs with fewer k-points, on the structure relaxed from parallel spins. With the two compared states relaxed and with the full k-points, this state lies 10.0 meV per magnetic atom below parallel spins. The list leaves out further states, from +25 up. The atoms that count as magnetic here are 1/5 of the Ti.", "In its magnetic order, a distortion strains the crystal by up to 0.5%, which is averaged out in the structure that is given."]}}